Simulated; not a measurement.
{"formula": "Zr6CuC4", "space_group": "Cmcm", "property": "optical response and colour of a metal", "method": {"name": "r²SCAN", "program": "dft", "known_error": "In our tests on 21 metals, its reflectance near 633 nm missed the measured one by 4 percentage points in the median, but by 19 to 28 in copper, TiN and AuAl₂, and in an earlier test by 38 in VN."}, "notes": ["The spectrum is that of independent particles, without local fields or spin–orbit coupling. The free electrons' damping isn't calculated, but taken as 0.1 eV. The transitions between bands are smeared by 0.1 eV, and their lifetimes, which would smooth peaks and dips, are left out.", "A reflectance is a flat surface's at normal incidence, and the colour is that of its mirror reflection in daylight. They and ε are means over polarisations. The film is free-standing and has that mean ε, and the sunlight is AM1.5G. The sphere is far smaller than the wavelength, and a value for a range is a mean over photon energy.", "The lowest plasmon is taken as the first energy at which ε₁ rises through zero with an ε₂ under 2, or under 5 if that zero is sharp. The strongest peak of energy loss can lie far higher. Over 8 eV ε₁ often grazes zero, so the plasmon can be many eV wide, and another zero could have counted. Its energy hasn't been tested against measurement."], "structure": {"cell": {"a": 3.364, "b": 11.154, "c": 17.579}, "sites": [["Zr", "4a", 0, 0, 0], ["Zr", "4c", 0, 0.1588, 0.25], ["Zr", "8f", 0, 0.2754, 0.5782], ["Zr", "8f", 0, 0.4607, 0.1526], ["Cu", "4c", 0, 0.8405, 0.25], ["C", "8f", 0, 0.0892, 0.1231], ["C", "8f", 0, 0.3612, 0.0402]], "relaxed_in": "r²SCAN", "starting_structure": "a calculated one from the Alexandria database"}, "values": {"unscreened_plasma_energy_of_free_electrons_eV": 2.24, "least_unscreened_plasma_energy_over_polarisations_eV": 1.63, "polarisation_of_plasmon_and_onset": "along a", "lowest_plasmon_eV": 18.78, "interband_onset_eV": null, "reflectance_percent": {"450 nm": 42, "550 nm": 41, "633 nm": 43, "650 nm": 44}, "permittivity_at_633_nm": {"ε1": 3.9, "ε2": 13}, "interband_ε2": {"0.5 eV": 58, "0.75 eV": 40, "1 eV": 30, "1.25 eV": 25, "1.5 eV": 14, "2 eV": 13, "3 eV": 12, "5 eV": 9.2}, "colour_CIELAB": {"L*": 70, "a*": 1, "b*": 0, "C*": 1}, "sunlight_absorbed_by_an_opaque_piece_percent": 50, "daylight_through_a_10_nm_film_percent": 34, "width_of_hyperbolic_range_eV": 0.0, "absorption_of_a_small_sphere_in_water_um2_per_um3": {"400 to 700 nm": 15, "700 to 1350 nm": 7.3}, "mean_interband_ε2_from_800_to_2500_nm": 31}, "ground_state": {"method": "r²SCAN", "program": "dft", "energy_above_hull_meV_per_atom": 9, "magnetic_order": "none"}, "notes_on_the_results": {"notes": ["The free electrons' plasma energy is 2.24 eV (2.8 along a, 2.1 along b and 1.6 along c). The plasmon is given for light polarised along a, where the crystal conducts best. That polarisation's ε₁ first rises through zero at 1.72 eV, but with an ε₂ of 14 that is too damped to count as a plasmon. The lowest zero that is sharp, or has little loss, is the plasmon at 18.78 eV.", "For light polarised along a, the ε₂ of the transitions between bands is already over 1 at 0.3 eV, the lowest energy that is looked at, so no onset is given. A clear window, in which it stays under 1 just above the plasmon, is looked for only where the plasmon lies under 5 eV.", "At 633 nm, depending on the polarisation, it reflects 44% along a, 40% along b and 44% along c, a contrast of 4 points.", "The absorption of a small sphere of it in water has no strong, clear peak between 0.5 and 5 eV, but rises to 46 μm² per μm³ by 5 eV. The sphere's plasmon needs ε₁ near −3.5 and a small ε₂.", "From 0.3 eV, the lowest energy that is looked at, to 1.18 eV, ε₁ is negative for one polarisation and positive for another, and that is the widest of several such stretches. But to count as hyperbolic it has to be larger in size than ε₂ in both, and no such range is 0.05 eV wide. Within that stretch it comes nearest at 0.88 eV, where ε is −6.2 + 34i along a, −13 + 38i along b and 13 + 36i along c."]}, "run_times": {"this_property": ["r²SCAN single point with independent-particle optics (22 atoms, 216 k-points, 108-point k-mesh for the optics, 270 bands, k·p interpolation between the k-points): 92 s on 16 vCPUs (AMD EPYC)."]}}